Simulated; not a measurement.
{"formula": "RbZr2(PO4)3", "space_group": "R-3c", "property": "Bader charges", "method": {"name": "r²SCAN, with Bader's analysis of the density", "program": "our DFT code", "known_error": "In our tests on over 100 crystals, our DFT code's and VASP's mean charges of an element differed by 0.01 e in the median, and by about 0.3 e at most, in perchlorates, where our DFT code's match a calculation with all the electrons."}, "notes": ["A Bader charge is not an oxidation state: in a salt it's usually smaller, and in an alloy it also counts how the atoms share the space.", "Our own script averages the atoms' charges, and gives any maximum of the density on a bond between two like atoms of a non-metal or metalloid to those atoms.", "The remaining notes are on the crystal's structure and ground state.", "The gap in r²SCAN is typically 20 to 30% too narrow, by our tests."], "structure": {"cell": {"a": 8.707, "c": 24.529}, "sites": [["Rb", "6b", 0, 0, 0], ["Zr", "12c", 0, 0, 0.1511], ["P", "18e", 0.2848, 0, 0.25], ["O", "36f", 0.0262, 0.2017, 0.9004], ["O", "36f", 0.0548, 0.2143, 0.2009]], "relaxed_in": "r²SCAN", "starting_structure": "a calculated one from the Materials Cloud three-dimensional crystals database, as copied in the data set Massive Atomic Diversity"}, "values": {"mean_charges_e": {"Rb": 0.91, "Zr": 2.83, "P": 3.91, "O": -1.52}, "mean_basin_volumes_Å3": {"Rb": 27.0, "Zr": 10.0, "P": 2.8, "O": 17.1}}, "ground_state": {"method": "r²SCAN", "program": "our DFT code", "energy_above_hull_meV_per_atom": 0, "magnetic_order": "none"}, "notes_on_the_results": {"notes": ["The basins leave out 3% of the cell, where the density is under 0.001 electrons per bohr³."]}, "run_times": {"this_property": ["Our DFT code, r²SCAN single point with Bader charges (36 atoms, 108 k-points): 22 s on 16 vCPUs (AMD EPYC)."]}}